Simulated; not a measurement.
{"step": "Rh(MeCp)(chd)* + O* → Rh(cyclo[CH2CHCHCHCHCH])(MeCp)* + OH*", "abbreviations": {"MeCp": "methylcyclopentadienyl, C6H7", "chd": "1,3-cyclohexadiene, C6H8"}, "face": "Rh(211)", "about": "Part of a network of reactions for the thermal atomic layer deposition of Rh on itself. The slab was cut from the crystal at rev-vdW-DF2's lattice (a = 3.811 Å), and is 8.4 Å thick, with its lowest 50% of atoms held. It has (111) terraces three atoms wide, between (100) steps. In rev-vdW-DF2's tests of this slab with Cl, CO and an adatom, a finer k-mesh than the energies' moved an energy of adsorption by up to 0.02 eV (1.3%), a wider cell (where the site was the same) by 0.006 eV (0.4%), and more held layers by 0.03 eV (1.7%), where the percentages are of those energies' mean size. The clean slab has no moment in rev-vdW-DF2, but r²SCAN+rVV10 has a magnetic state that is 2 meV an atom lower, which isn't used.", "method": "Plane-wave PAW DFT in our DFT code. rev-vdW-DF2 made the structures and vibrations, from starts that learned potentials proposed, and r²SCAN+rVV10, optB88-vdW and RPBE are single points on those structures. optB88-vdW is close kin to rev-vdW-DF2, so their agreement shows little, and RPBE has no dispersion, so it binds large fragments too weakly. A star marks what is adsorbed. Each fragment is alone in its cell on a clean face, where a film that grows is crowded and rough. Energies are electronic, with no zero-point energy unless they say so. The slab is Rh120, with its lowest 60 atoms held, in a cell of 1.78 nm² by 27.5 Å, with a dipole correction. Its k-mesh is 2×2 shifted for structures and 2×2 shifted for energies, which are extrapolated from a Gaussian smearing of 0.2 eV. Each energy had a search for lower electronic states. rev-vdW-DF2's also tested for a magnet, and the other methods have spin only where it found one. Wavenumbers are with the slab held still, so by the reduced mass the stretch of a bond to one of its atoms is too low, by up to about half where that atom is much the lighter. Reactants and products are each at their lowest found, and apart, from runs that aren't among those timed here. For a metal complex that any cycle doses, a whole silane, H2, O2, O3 and N2O, that is only among the forms in which it lands from the gas. Atoms count as bonded within 1.22 times the sum of their covalent radii plus 0.1 Å, and hollows of different stacking aren't told apart.", "search": "The learned potential PET-MAD began 18 scans and 40 guesses with the bonds half made, and refined the lowest, which it also tried at 24 other places. Another learned potential climbed from 32 copies of the lowest tops. DFT tried 3 of the lowest paths, and a lower one may exist. Moves between sites and conformers are taken to be faster than the step. One calculator jumped between all these structures, which is the likely cause of any warning on its trajectory's energy.", "known_errors": ["Against 15 barriers of small molecules on Ru, Rh, Ir and NiAl, derived from measurements (three are those of functionals that match molecular beams, one of them RPBE), the mean absolute error was 0.41 eV (46% of the mean size) in rev-vdW-DF2, 0.50 (55%) in r²SCAN+rVV10, 0.35 (39%) in optB88-vdW and 0.16 (18%) in RPBE. On average rev-vdW-DF2 put the 7 from the gas 0.56 eV (77%) too low, the 5 splittings on the surface 0.29 eV (31%) too low and the 3 recombinations 0.28 eV (22%) too high. In rev-vdW-DF2, 29 differences between them of over 0.2 eV (0.87 on average) were 58% off, and 86% had the right sign. So rev-vdW-DF2 missed our pass mark (0.2 eV and 25%, with differences under 50% off and 85% right in sign). RPBE met it. Trends between faces are barely tested. No measured case had a halogen, a precursor or a large ligand, or was on Mo or a silicide.", "In all 26 whole reactions that were checked against tabulated enthalpies (of metal halides, carbonyls and RuO₄), all four methods put the way from the gaseous precursor to the film too far uphill, by a mean 1.6 to 1.9 eV a molecule (47% to 57% of the mean size). Their spread doesn't show this error, and how it's shared among the steps is unknown.", "A random 162 steps were searched again on PET-MAD alone, about three times as hard and from another seed. In rev-vdW-DF2 its top was over 0.1 eV lower (about 14% of a typical barrier) in 24, and that much higher in 11. Only 10 of the lower ones were converged saddles that lead to the products, and those were at most 0.5 eV lower.", "As a test of the program alone, VASP made r²SCAN+rVV10 single points on the same structures for 1099 steps of smaller fragments without spin. Its barriers differed from our DFT code's by a mean 0.004 eV (0.6% of their mean size), and by at most 0.03."], "outcome": "The top is a saddle that was converged on DFT's forces, with a negative curvature along its mode. DFT relaxations from its two sides gave the structures before and after it. Those could stop at 0.05 eV/Å, so either may be a shelf and no true minimum.", "top_above_the_reactants_eV": {"rev-vdW-DF2": 1.35, "r²SCAN+rVV10": 1.55, "optB88-vdW": 1.25, "RPBE": 0.77, "range": "0.78 eV, 63% of their mean size (0.30 eV without RPBE)"}, "reaction_energy_eV": {"rev-vdW-DF2": -2.05, "r²SCAN+rVV10": -2.18, "optB88-vdW": -2.02, "RPBE": -2.34, "range": "0.32 eV, 15% of their mean size (0.16 eV without RPBE)", "signs": "agree"}, "rates": {"about": "By transition-state theory, at kT/h over the highest in free energy of the top and the two sides, with no tunnelling, diffusion or count of equivalent paths. Where two fragments meet, a constant is per site, and is to be multiplied by both coverages. The adsorbate's atoms vibrate harmonically on a rigid slab, with imaginary modes and those under 50 cm⁻¹ raised to that, which understates the entropy of what is loosely bound.", "°C": [200, 300, 400], "forward": {"rev-vdW-DF2_zero_point_change_to_the_top_eV": -0.08, "rev-vdW-DF2_prefactor_over_the_top_at_300_°C_per_s": "2.2e+13", "log10_rate_constant_per_s": {"rev-vdW-DF2": [-0.2, 2.2, 3.9], "r²SCAN+rVV10": [-2.4, 0.4, 2.4], "optB88-vdW": [0.8, 3.1, 4.6], "RPBE": [6.0, 7.3, 8.3], "range": [8.4, 6.9, 5.9], "range_without_RPBE": [3.2, 2.7, 2.2]}}, "backward": {"rev-vdW-DF2_zero_point_change_to_the_top_eV": -0.12, "rev-vdW-DF2_prefactor_over_the_top_at_300_°C_per_s": "2.2e+13", "log10_rate_constant_per_s": {"rev-vdW-DF2": [-21.6, -15.5, -11.2], "r²SCAN+rVV10": [-25.1, -18.4, -13.7], "optB88-vdW": [-20.2, -14.3, -10.2], "RPBE": [-18.4, -12.9, -8.9], "range": [6.7, 5.5, 4.8], "range_without_RPBE": [4.9, 4.1, 3.5]}}}, "in_rev-vdW-DF2": {"apart": {"Rh(MeCp)(chd)*": "Rh to 5 Rh; C to 1 Rh (×5)", "O*": "O to 2 Rh", "Rh(cyclo[CH2CHCHCHCHCH])(MeCp)*": "Rh to 5 Rh; C to 1 Rh (×9)", "OH*": "O to 2 Rh"}, "along_the_path": {"before": {"eV_against_the_top_on_the_structures_mesh": -0.65, "parting_C21–H22_Å": 1.11, "forming_H22–O29_Å": 2.35, "bonded": "Rh to 3 Rh; C to 1 Rh (×3); O to 2 Rh"}, "top": {"eV_against_the_top_on_the_structures_mesh": 0.0, "parting_C21–H22_Å": 1.37, "forming_H22–O29_Å": 1.23, "bonded": "Rh to 3 Rh; C to 1 Rh (×3); O to 2 Rh"}, "after": {"eV_against_the_top_on_the_structures_mesh": -0.89, "parting_C21–H22_Å": 3.0, "forming_H22–O29_Å": 0.98, "bonded": "Rh to 3 Rh; C to 1 Rh (×3); O to 2 Rh"}}, "at_the_top": {"bonds_to_the_slab_Å": {"Rh1–Rh(s)": [2.74, 2.77, 3.03], "C6–Rh(s)": [2.14], "C11–Rh(s)": [2.17], "C13–Rh(s)": [2.23], "O29–Rh(s)": [1.98, 1.99]}, "own_bonds_Å": {"C2–C6": 1.51, "Rh1–C7": 2.17, "C6–C7": 1.47, "Rh1–C9": 2.13, "C7–C9": 1.44, "C9–C11": 1.47, "C6–C13": 1.48, "C11–C13": 1.43, "Rh1–C15": 2.16, "Rh1–C17": 2.25, "C15–C17": 1.42, "Rh1–C19": 2.35, "C17–C19": 1.42, "C19–C21": 1.43, "C21–H22": 1.37, "C21–C24": 1.52, "Rh1–C27": 2.19, "C15–C27": 1.42, "C24–C27": 1.51, "H22–O29": 1.23}, "bader_charge_e": -0.44, "bader_charges_e": {"Rh1": 0.33, "C2": 0.02, "C6": -0.06, "C7": -0.1, "C9": -0.07, "C11": -0.09, "C13": -0.1, "C15": -0.07, "C17": -0.07, "C19": -0.12, "C21": -0.14, "C24": 0.07, "C27": -0.06, "O29": -0.86}, "work_function_eV": {"clean": 5.14, "with_it": 4.24}, "d_band_centre_of_the_bonded_atoms_when_clean_eV": -1.65, "largest_move_of_a_slab_atom_Å": 0.16, "wavenumbers_cm-1": "1409i 43 58 76 92 96 107 132 135 154 191 195 209 216 290 294 315 330 344 356 384 418 446 518 543 566 576 588 606 656 749 756 761 798 810 824 836 872 877 894 903 908 922 937 960 981 991 992 1004 1007 1042 1076 1108 1117 1137 1173 1194 1219 1241 1245 1278 1295 1296 1332 1352 1353 1360 1390 1399 1402 1415 1435 1461 2762 2837 2847 2874 2914 2973 2984 2986 3037 3072 3077 3083 3087 3092", "structure_Å": "Rh1 0.00 0.00 2.00; C2 3.75 2.35 2.03; H3 4.30 2.20 2.98; H4 3.17 3.29 2.11; H5 4.50 2.49 1.23; C6 2.85 1.16 1.77; C7 1.82 0.88 2.79; H8 1.55 1.65 3.51; C9 1.78 -0.54 3.05; H10 1.49 -0.98 4.00; C11 2.77 -1.19 2.18; H12 3.22 -2.15 2.43; C13 3.44 -0.16 1.45; H14 4.46 -0.25 1.06; C15 -1.16 -0.72 3.68; H16 -0.71 -1.48 4.32; C17 -1.90 -1.08 2.52; H18 -2.05 -2.13 2.23; C19 -2.32 -0.02 1.68; H20 -2.74 -0.32 0.70; C21 -2.50 1.34 2.09; H22 -3.86 1.46 1.92; H23 -2.34 2.09 1.29; C24 -1.97 1.69 3.47; H25 -2.78 1.71 4.22; H26 -1.53 2.70 3.46; C27 -0.93 0.67 3.87; H28 -0.23 0.96 4.66; O29 -5.01 1.43 1.48; Rh(s) -0.41 -0.39 -0.68; Rh(s) 1.50 1.38 0.12; Rh(s) 2.02 -1.29 0.14; Rh(s) -5.56 2.72 0.08; Rh(s) -5.07 0.02 0.06"}}, "notes": ["Whatever has over nine atoms other than H is in a wider cell than the rest. Each energy is taken against its own cell's clean slab."], "doubts": ["Some of these results are doubtful; see the notes after them."], "notes_on_the_results": {"doubts": ["Rh(MeCp)(chd)* has a ring that lies on the slab, and holds its Rh by only one carbon, so it's well on the way to splitting.", "Rh(cyclo[CH2CHCHCHCHCH])(MeCp)* is 0.49 eV higher in rev-vdW-DF2 in the lowest pose found with no bond past the usual limit.", "Rh(cyclo[CH2CHCHCHCHCH])(MeCp)* has a ring that lies on the slab, and holds its Rh by only one carbon, so it's well on the way to splitting."]}, "run_times": ["a search for a fragment's poses with the learned potential PET-MAD (148 atoms): 2,821 s on 16 vCPUs (AMD EPYC).", "a search for a step's saddles with the learned potential PET-MAD (149 atoms): 4,804 s on 16 vCPUs (Intel Xeon).", "rev-vdW-DF2 search for a saddle and its ends in our DFT code, with the learned potential PET-MAD choosing the steps, 2 runs (149 atoms): 3,769 to 4,745 s each on 16 vCPUs (Intel Xeon).", "rev-vdW-DF2 relaxation of a slab in our DFT code (120 atoms): 124 s on 16 vCPUs (AMD EPYC).", "rev-vdW-DF2 single point on a slab in our DFT code, with a search for lower electronic states, 3 runs (120 to 149 atoms): 92 to 1,861 s each on 16 vCPUs (AMD EPYC, Intel Xeon).", "r²SCAN+rVV10 single point on a slab in our DFT code, with a search for lower electronic states, 2 runs (120 to 149 atoms): 231 to 341 s each on 16 vCPUs (AMD EPYC).", "optB88-vdW single point on a slab in our DFT code, with a search for lower electronic states, 2 runs (120 to 149 atoms): 150 to 383 s each on 16 vCPUs (AMD EPYC, Intel Xeon).", "RPBE single point on a slab in our DFT code, with a search for lower electronic states, 2 runs (120 to 149 atoms): 76 to 103 s each on 16 vCPUs (AMD EPYC).", "searches for saddles and their ends with a learned potential, and not DFT (149 atoms): 22 s on one shared H100.", "rev-vdW-DF2 force constants of an adsorbate by finite differences in our DFT code, 5 runs (149 atoms): 2,113 to 4,977 s each on 16 vCPUs (AMD EPYC, Intel Xeon)."]}